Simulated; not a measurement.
{"material": "amorphous La₆₂Si₃₈ oxide", "family": "amorphous high-κ oxides", "design": {"base": "La", "second": "Si", "second_percent": 38, "third": null, "third_percent": 0, "fourth": null, "fourth_percent": 0, "nitrogen": 0}, "nominal_atomic_percent": {"La": 23.05, "O": 62.83, "Si": 14.13}, "method": "One cell of this glass, which learned potentials quenched from the melt and DFT then relaxed. One cell's values scatter about the glass's. Springs kept the hot anions from pairing. So fast a quench leaves more disorder than a real glass has, and the composition may really crystallise or unmix. VASP then calculated the cells in r²SCAN+rVV10 at one k-point, without spin. A cell counts as relaxed if no force is over 0.15 eV/Å. A learned potential proposes how the ions follow a strain or a field, and directions in which it slides are pinned. That can leave one cell's modulus a fifth too high. The moduli are Voigt's averages, an upper bound. Neighbours are counted within 1.32 times the cation's usual distance to its three nearest anions, and their means are over the cations. The mean bond length averages each kind of bond's median. The formation energy is from the elements' crystals and molecules, whose runs had their own cutoff and k-meshes, with no correction. The electrons' responses are plain r²SCAN's. The spectrum is of independent electrons on a finer mesh, with the empty bands raised by HSE06's shift. Tauc's line is fitted where α is 30,000 to 200,000 per cm, and no gap is given where it ends well below the cells' lowest transitions. The index is at 633 nm, from ε∞ in a finite field, with that spectrum's dispersion.", "check_against_measurements": {"summary": "Against measurements on dense films and bulk glasses of oxides and oxynitrides, this method's mean error, and its root-mean-square error in a change, were: density 1% low and 5% (45 cases); Young's modulus 18% low and 21% (29 cases); index 1% high and 3% (34 cases); dielectric constant κ 3% low and 37% (76 cases); Tauc gap 13% low and 23% (31 cases, and 1 with no value). Over amorphous materials of all sorts, they were 1% high and 2% for 50 bond lengths, and 1% high and 13% for 53 coordination numbers. No formation energy or thermal conductivity was compared.", "properties": {"density": {"bar": "met", "least_change_taken_as_resolved": "12%"}, "Young's modulus": {"bar": "missed, with an error in a change of 21% (23% among films), against a bar of 11% and 64% for predicting no change", "least_change_taken_as_resolved": "26%"}, "refractive index": {"bar": "missed, with an error in a change of 4.1% among films, against a bar of 3.5% and 19% for predicting no change", "least_change_taken_as_resolved": "7%"}, "dielectric constant κ": {"bar": "missed, with an error in a change of 37% (45% among films), against a bar of 15% and 90% for predicting no change", "least_change_taken_as_resolved": "57%"}, "Tauc gap": {"bar": "missed, with an error in a change of 23%, against a bar of 9% and 39% for predicting no change", "least_change_taken_as_resolved": "26%"}, "mean bond length": {"bar": "missed, with an error in a change of 2.7% among films, against a bar of 2% and 22% for predicting no change", "least_change_taken_as_resolved": "4%"}, "mean coordination number": {"bar": "missed, with an error in a change of 13% (15% among films), against a bar of 10% and 69% for predicting no change", "least_change_taken_as_resolved": "17%"}}}, "atoms_in_the_cell": {"La": 24, "O": 64, "Si": 14}, "density_g_per_cm3": 5.085, "youngs_modulus_gpa": 64.449, "mean_coordination": 5.921, "mean_bond_length_angstrom": 2.296, "formation_energy_ev_per_atom": -3.506, "static_dielectric_constant": 18.042, "refractive_index": 1.879, "tauc_gap_ev": 5.715, "bulk_modulus_gpa": 70.601, "shear_modulus_gpa": 23.908, "electronic_dielectric_constant": 3.45, "hse06_gap_between_levels_at_gamma_ev": 5.017, "failures": [], "structure_from_the_learned_potential": {"cubic_cell_side_angstrom": 11.606, "positions_angstrom": {"La": [[5.136, 3.267, 8.436], [8.323, 7.635, 7.256], [2.687, 9.928, 8.285], [4.534, 2.447, 4.608], [1.237, 8.047, 1.258], [11.093, 1.797, 9.526], [1.464, 4.01, 2.78], [5.239, 7.868, 11.565], [9.428, 3.988, 3.475], [5.256, 2.956, 0.621], [6.548, 10.93, 1.367], [10.377, 11.397, 2.102], [8.269, 2.594, 6.506], [2.101, 4.549, 10.589], [0.196, 7.42, 9.476], [8.762, 9.035, 10.75], [3.08, 11.031, 2.53], [0.348, 9.289, 4.832], [3.377, 7.466, 4.517], [9.01, 7.947, 2.755], [8.891, 5.386, 11.398], [6.265, 5.435, 5.169], [6.262, 10.968, 9.004], [2.239, 4.964, 6.77]], "O": [[4.013, 11.362, 9.83], [1.363, 3.008, 8.257], [11.153, 8.574, 2.606], [8.347, 0.96, 2.419], [3.344, 2.504, 6.754], [0.476, 9.506, 7.388], [1.161, 10.593, 1.146], [9.245, 5.878, 8.692], [9.125, 2.619, 10.526], [9.14, 0.748, 5.552], [11.514, 4.93, 9.488], [1.113, 9.618, 10.338], [5.177, 6.332, 3.049], [11.318, 2.263, 3.478], [2.647, 6.157, 2.379], [10.06, 3.373, 7.86], [7.527, 7.144, 11.59], [1.852, 6.758, 10.901], [10.082, 8.862, 8.772], [4.447, 9.56, 1.382], [5.992, 3.396, 6.407], [4.331, 0.07, 4.632], [3.681, 2.426, 10.251], [6.83, 1.154, 11.109], [5.102, 9.198, 5.022], [6.506, 9.797, 11.009], [1.171, 6.9, 5.361], [10.438, 7.344, 11.249], [10.44, 11.553, 8.417], [6.692, 3.672, 10.33], [9.68, 9.905, 6.508], [11.27, 5.662, 7.007], [3.692, 4.922, 5.148], [0.898, 1.886, 5.893], [3.3, 7.191, 7.087], [8.444, 4.797, 5.435], [9.391, 5.675, 2.046], [2.294, 1.919, 3.684], [9.623, 10.176, 4.024], [3.874, 5.281, 8.67], [2.185, 8.913, 3.251], [4.545, 7.909, 9.287], [3.812, 0.871, 0.673], [2.772, 9.787, 5.794], [10.882, 11.499, 11.227], [4.033, 3.898, 2.562], [10.191, 7.35, 5.176], [0.683, 11.478, 3.974], [7.443, 3.384, 1.736], [1.901, 0.426, 7.871], [7.371, 10.338, 5.44], [7.285, 7.693, 5.027], [5.9, 6.431, 7.376], [1.671, 0.652, 10.695], [7.251, 2.69, 4.218], [5.746, 1.474, 2.49], [1.0, 3.747, 0.69], [4.745, 10.778, 7.174], [7.462, 9.153, 8.536], [7.26, 1.784, 8.64], [11.4, 4.939, 4.437], [8.828, 9.924, 1.249], [4.477, 5.413, 0.541], [6.89, 9.26, 3.026]], "Si": [[1.904, 1.861, 7.219], [4.138, 5.491, 2.136], [10.634, 10.082, 7.845], [6.671, 9.127, 4.586], [0.791, 10.94, 11.213], [10.441, 4.876, 8.249], [0.846, 1.439, 4.316], [4.232, 10.471, 5.685], [7.247, 2.09, 2.716], [7.585, 2.282, 10.202], [4.486, 6.774, 8.137], [8.941, 10.807, 5.335], [11.289, 6.218, 5.41], [3.321, 0.885, 10.742]]}}, "structure_relaxed_by_dft": {"cubic_cell_side_angstrom": 11.577, "positions_angstrom": {"La": [[5.115, 3.296, 8.399], [8.298, 7.566, 7.216], [2.678, 9.894, 8.243], [4.531, 2.428, 4.582], [1.195, 8.004, 1.244], [11.077, 1.761, 9.48], [1.493, 4.01, 2.806], [5.196, 7.86, 11.539], [9.469, 3.959, 3.533], [5.229, 2.952, 0.593], [6.545, 10.939, 1.35], [10.356, 11.402, 2.092], [8.245, 2.596, 6.506], [2.098, 4.527, 10.546], [0.186, 7.391, 9.471], [8.718, 8.942, 10.72], [3.042, 10.985, 2.523], [0.313, 9.258, 4.818], [3.357, 7.443, 4.5], [8.97, 7.923, 2.68], [8.8, 5.269, 11.441], [6.284, 5.396, 5.115], [6.248, 10.924, 8.968], [2.207, 4.946, 6.739]], "O": [[4.004, 11.296, 9.805], [1.378, 3.03, 8.255], [11.103, 8.529, 2.618], [8.398, 1.08, 2.405], [3.356, 2.457, 6.747], [0.479, 9.457, 7.38], [1.131, 10.552, 1.152], [9.164, 5.833, 8.738], [9.109, 2.635, 10.499], [9.078, 0.761, 5.513], [11.454, 4.898, 9.53], [1.112, 9.602, 10.296], [5.183, 6.318, 3.043], [11.297, 2.264, 3.46], [2.647, 6.142, 2.36], [10.034, 3.362, 7.84], [7.503, 7.098, 0.088], [1.877, 6.75, 10.872], [10.037, 8.802, 8.731], [4.41, 9.517, 1.368], [5.979, 3.356, 6.371], [4.36, 0.053, 4.568], [3.7, 2.406, 10.213], [6.812, 1.15, 11.077], [5.081, 9.142, 5.017], [6.492, 9.766, 10.982], [1.156, 6.903, 5.372], [10.446, 7.351, 11.284], [10.381, 11.501, 8.395], [6.678, 3.675, 10.291], [9.684, 9.877, 6.451], [11.221, 5.706, 7.075], [3.637, 4.879, 5.101], [0.896, 1.896, 5.891], [3.285, 7.174, 7.032], [8.452, 4.815, 5.496], [9.418, 5.615, 2.08], [2.303, 1.912, 3.687], [9.564, 10.158, 3.976], [3.836, 5.288, 8.651], [2.166, 8.878, 3.24], [4.525, 7.922, 9.231], [3.84, 0.851, 0.68], [2.749, 9.794, 5.756], [10.859, 11.508, 11.193], [4.041, 3.883, 2.546], [10.13, 7.311, 5.175], [0.673, 11.45, 3.964], [7.428, 3.447, 1.627], [1.832, 0.431, 7.905], [7.336, 10.297, 5.436], [7.274, 7.652, 4.978], [5.88, 6.387, 7.335], [1.681, 0.664, 10.694], [7.241, 2.838, 4.145], [5.779, 1.509, 2.463], [1.078, 3.711, 0.72], [4.738, 10.777, 7.136], [7.441, 9.108, 8.498], [7.246, 1.768, 8.602], [11.42, 4.882, 4.543], [8.797, 9.947, 1.209], [4.487, 5.406, 0.523], [6.853, 9.258, 2.998]], "Si": [[1.904, 1.855, 7.225], [4.147, 5.478, 2.121], [10.598, 10.033, 7.818], [6.649, 9.09, 4.56], [0.79, 10.92, 11.182], [10.386, 4.86, 8.283], [0.849, 1.438, 4.317], [4.227, 10.446, 5.649], [7.258, 2.183, 2.656], [7.571, 2.276, 10.165], [4.468, 6.767, 8.095], [8.904, 10.78, 5.305], [11.249, 6.208, 5.456], [3.332, 0.866, 10.716]]}}, "run_times": ["melt and quench on the learned potential PET-MAD-S 1.6 (with VASP's single points, to correct its pressure), 6 runs (97 to 102 atoms): 7,015 to 8,743 s each on 4 vCPUs (AMD EPYC).", "r²SCAN+rVV10 relaxation in VASP, 6 runs (97 to 102 atoms): 494 to 1,021 s each on 16 vCPUs (AMD EPYC, Intel Xeon).", "r²SCAN response to a field in VASP, 4 runs (97 to 102 atoms): 2,004 to 4,502 s each on 16 vCPUs (AMD EPYC).", "r²SCAN+rVV10 force constants in VASP, 4 runs (97 to 102 atoms): 1,014 to 1,413 s each on 16 vCPUs (AMD EPYC, Intel Xeon).", "r²SCAN+rVV10 elastic constants in VASP, 6 runs (97 to 102 atoms): 1,483 to 2,812 s each on 16 vCPUs (AMD EPYC, Intel Xeon).", "HSE06 levels in VASP, 4 runs (97 to 102 atoms): 303 to 564 s each on 16 vCPUs (AMD EPYC, Intel Xeon).", "r²SCAN optical spectrum in VASP, 4 runs (97 to 102 atoms): 1,081 to 1,951 s each on 16 vCPUs (AMD EPYC)."]}